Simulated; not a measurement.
{"formula": "WNiRh2", "space_group": "I4/mmm", "property": "Bader charges", "method": {"name": "r²SCAN, with Bader's analysis of the density", "program": "our DFT code", "known_error": "In our tests on over 100 crystals, our DFT code's and VASP's mean charges of an element differed by 0.01 e in the median, and by about 0.3 e at most, in perchlorates, where our DFT code's match a calculation with all the electrons."}, "notes": ["A Bader charge is not an oxidation state: in a salt it's usually smaller, and in an alloy it also counts how the atoms share the space.", "Our own script averages the atoms' charges, and gives any maximum of the density on a bond between two like atoms of a non-metal or metalloid to those atoms.", "Electrons between the atoms, as in an electride, count as an atom's unless the density has a maximum there.", "The values leave out spin–orbit coupling."], "values": {"mean_charges_e": {"W": 1.04, "Ni": -0.06, "Rh": -0.49}, "mean_basin_volumes_Å3": {"W": 13.3, "Ni": 10.8, "Rh": 14.7}}, "structure": {"cell": {"a": 3.815, "c": 7.352}, "sites": [["W", "2a", 0, 0, 0], ["Ni", "2b", 0, 0, 0.5], ["Rh", "4d", 0, 0.5, 0.25]], "relaxed_in": "r²SCAN", "starting_structure": "a calculated one from the Alexandria database"}, "ground_state": {"method": "r²SCAN", "program": "our DFT code", "energy_above_hull_meV_per_atom": 45, "magnetic_order": "none"}, "notes_on_the_results": {"notes": ["The remaining notes are on the crystal's structure and ground state.", "The crystal lies 45 meV per atom above another structure of this formula, one from Alexandria in space group Pmmn."]}, "run_times": {"this_property": ["Our DFT code, r²SCAN single point with Bader charges (4 atoms, 3,888 k-points): 48 s on 4 vCPUs (Intel Xeon)."]}}